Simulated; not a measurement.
{"formula": "C22H38N2O6S2", "space_group": "P-1", "property": "orbital make-up of the electronic states", "method": {"name": "r²SCAN+rVV10, with Löwdin's projections of the states", "program": "our DFT code", "known_error": "In our tests on 61 crystals, our DFT code and VASP agreed within 0.05 eV on a centre and 1 point on a share nine times in ten, but another choice of orbitals often changes a share by 10 to 60% of itself, and typically moves a centre by 0.1 eV, or by 0.3 for an early metal's d and 0.7 for a metal's p."}, "notes": ["Our DFT code projects the states on free atoms' orbitals, made orthogonal by Löwdin's method, and our own script averages over energy, so counts and shares are approximate.", "A shell's centre is the mean energy of the middle 80% of its filled states, over all its element's atoms, and its marks are the means around their 10% and 90% points. Its count includes its share of the bonds, so a formally empty shell has one too.", "Energies are from the valence-band top, and states are counted down to −12 eV. A shell may have gaps between its marks, so its centre is a mean and needn't be a level. Weight in a distant band can pull a mark far out, and the centre too.", "The shares of the highest filled and the lowest empty state are means over any states that are degenerate with them. Those within 0.3 eV can differ, since a flatter band nearby can outweigh that state.", "The rest of the states lies in shells that aren't named, such as most elements' outer s, or in no orbital, as between the atoms.", "The remaining notes are on the crystal's structure and ground state.", "In a crystal of molecules, the gap in r²SCAN+rVV10 was typically 35 to 45% narrower than by G₀W₀ in our tests."], "caution": "Some of these results are doubtful; see the notes after them.", "structure": {"cell": {"a": 7.806, "b": 8.777, "c": 9.349, "alpha": 73.85, "beta": 87.59, "gamma": 74.75}, "sites": [["C", "2i", 0.0379, 0.2144, 0.2643], ["C", "2i", 0.0866, 0.9652, 0.5354], ["C", "2i", 0.1049, 0.8403, 0.6734], ["C", "2i", 0.1231, 0.8597, 0.1526], ["C", "2i", 0.1558, 0.5623, 0.2841], ["C", "2i", 0.207, 0.1458, 0.335], ["C", "2i", 0.2311, 0.0234, 0.4666], ["C", "2i", 0.2401, 0.7048, 0.2551], ["C", "2i", 0.3232, 0.2466, 0.9269], ["C", "2i", 0.3671, 0.3053, 0.6508], ["C", "2i", 0.4565, 0.2406, 0.8045], ["H", "2i", 0.0192, 0.3082, 0.1584], ["H", "2i", -0.0021, 0.897, 0.2058], ["H", "2i", 0.0284, 0.5934, 0.336], ["H", "2i", 0.0944, 0.8366, 0.0485], ["H", "2i", 0.1314, 0.539, 0.1788], ["H", "2i", 0.1841, 0.962, 0.1268], ["H", "2i", 0.2354, 0.1711, 0.9182], ["H", "2i", 0.2396, 0.4502, 0.3568], ["H", "2i", 0.2441, 0.3726, 0.9149], ["H", "2i", 0.2693, 0.7257, 0.3604], ["H", "2i", 0.2851, 0.4313, 0.6345], ["H", "2i", 0.3198, 0.1886, 0.2854], ["H", "2i", 0.2823, 0.2274, 0.6414], ["H", "2i", 0.3621, 0.9703, 0.5192], ["H", "2i", 0.39, 0.1978, 0.0366], ["H", "2i", 0.3902, 0.6664, 0.0751], ["H", "2i", 0.4617, 0.3036, 0.5616], ["H", "2i", 0.4781, 0.5355, 0.2346], ["H", "2i", 0.463, 0.8855, 0.1792], ["O", "2i", 0.2856, 0.642, 0.9119], ["O", "2i", 0.3588, 0.9022, 0.7984], ["O", "2i", 0.4372, 0.6803, 0.6777], ["N", "2i", 0.4169, 0.6588, 0.1849], ["S", "2i", 0.3127, 0.761, 0.7735]], "relaxed_in": "r²SCAN+rVV10", "starting_structure": "a measured one from the Crystallography Open Database"}, "values": {"filled_shells": {"C 2p": {"electrons_per_atom": 3.0, "centre_eV": -4.43, "lower_mark_eV": -8.4, "upper_mark_eV": -1.7}, "H 1s": {"electrons_per_atom": 0.6, "centre_eV": -4.82, "lower_mark_eV": -9.2, "upper_mark_eV": -2.7}, "O 2p": {"electrons_per_atom": 4.9, "centre_eV": -2.91, "lower_mark_eV": -6.5, "upper_mark_eV": -0.8}, "N 2p": {"electrons_per_atom": 3.6, "centre_eV": -7.02, "lower_mark_eV": -9.9, "upper_mark_eV": -3.0}, "S 3p": {"electrons_per_atom": 1.5, "centre_eV": -6.59, "lower_mark_eV": -10.5, "upper_mark_eV": -4.3}}, "shares_within_0.3_eV_of_the_valence_band_top_percent": {"C 2p": 87, "O 2p": 12, "the rest": 1}, "shares_within_0.3_eV_of_the_conduction_band_bottom_percent": {"C 2p": 91, "O 2p": 3, "S 3p": 1, "the rest": 4}, "shares_of_the_highest_filled_state_percent": {"C 2p": 85, "O 2p": 14, "the rest": 1}, "shares_of_the_lowest_empty_state_percent": {"C 2p": 91, "O 2p": 3, "S 3p": 1, "H 1s": 1, "the rest": 4}}, "ground_state": {"method": "r²SCAN+rVV10", "program": "our DFT code", "energy_above_hull_meV_per_atom": 108, "magnetic_order": "none"}, "notes_on_the_results": {"notes": ["What a shell has below the lowest energy that is counted, as in the 2s bands of N, O and F, is left out, so its count can be short. That limit may run through a band here, so the marks and centres of S 3p may depend on it.", "The remaining notes are on the crystal's structure and ground state.", "Its volume ends 7% smaller than in the measured structure from which it began. The calculation leaves out thermal and zero-point expansion."]}, "run_times": {"this_property": ["Our DFT code, r²SCAN+rVV10 single point with density of states (70 atoms, 36 k-points, 392-point k-mesh for the density of states): 3.2 min on 16 vCPUs (Intel Xeon)."]}}